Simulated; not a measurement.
{"formula": "RhSb", "space_group": "P6_3/mmc", "property": "plasma frequency and Fermi velocity", "method": {"name": "r²SCAN", "program": "The DFT code and BoltzTraP2 26.3.1", "known_error": "In our tests on 28 metals, its plasma frequencies missed the measured ones by 13% in the median and were mostly too high, most of all in the magnets Fe and FeSn, at 1.7 and 2.6 times the measured."}, "notes": ["BoltzTraP2 interpolated the bands from 1296 irreducible k-points. The sums over the Fermi surface are at 300 K, without spin–orbit coupling. The plasma frequency is Drude's, unscreened. All electrons are taken to have one mean free path λ, which isn't calculated. Correlations that make electrons heavier are left out."], "values": {"plasma_frequency_eV": 6.33, "rms_fermi_velocity_1e5_m_per_s": 8.29, "resistivity_times_mean_free_path_1e-16_ohm_m2": 10.3, "lowest_plasma_frequency_eV": 5.31, "highest_plasma_frequency_eV": 6.79, "resistivity_times_mean_free_path_along_best_axis_1e-16_ohm_m2": 8.96, "resistivity_times_mean_free_path_along_worst_axis_1e-16_ohm_m2": 14.8}, "structure": {"cell": {"a": 3.982, "c": 5.583}, "sites": [["Rh", "2a", 0, 0, 0], ["Sb", "2c", "1/3", "2/3", 0.25]], "relaxed_in": "r²SCAN", "starting_structure": "a calculated one from the Open Quantum Materials Database"}, "ground_state": {"method": "r²SCAN", "program": "dft", "energy_above_hull_meV_per_atom": 8, "magnetic_order": "none"}, "notes_on_the_results": {"notes": ["The plasma frequency is 6.79 eV in the ab plane and 5.31 along c, with a root mean square of 6.33. On their own k-mesh, these sums have 0.43 states per eV and atom at the Fermi level.", "The resistivity times λ is 8.96 × 10⁻¹⁶ Ω m² in the ab plane and 14.8 along c, with a harmonic mean of 10.3.", "The remaining notes are on the crystal's structure and ground state.", "The crystal lies 8 meV per atom above another structure of this formula, a measured one (COD 9009911) in space group Pnma."]}, "run_times": {"this_property": ["r²SCAN single point with band energies, 6 runs (4 atoms, 700 k-points): from 7 s (bands at 95 k-points) to 14 s (bands at 320 k-points) on 4 vCPUs (AMD EPYC), summing to 62 s.", "r²SCAN single point with band energies (4 atoms, 700 k-points, bands at 1,296 k-points): 9 s on 16 vCPUs (AMD EPYC).", "BoltzTraP2, band interpolation and Boltzmann transport, 4 runs (4 atoms, 4 bands): from 12 s (231 irreducible k-points) to 28 s (1,296 irreducible k-points) on 4 vCPUs (AMD EPYC), summing to 70 s.", "Together these used 11 vCPU-minutes."]}}